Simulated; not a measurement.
{"material": "perovskite CaTiO₃ with 1 Al for Ti and 1 interstitial H in 8 formula units, in the lowest arrangement found, stress-free", "wanted": "its permittivity, soft modes and gap, as a capacitor's dielectric", "series": ["perovskite ATiO₃ with 1 Al for Ti and 1 interstitial H in 8 formula units, in the lowest arrangement found, stress-free: A changes", "perovskite CaTiO₃ with 1 Al for Ti in 8 formula units, made neutral, in the lowest arrangement found, stress-free: what makes it neutral changes", "perovskite CaTiO₃ with 1 M for Ti and 1 interstitial H in 8 formula units, in the lowest arrangement found, stress-free: M changes"], "method": "Plane-wave PAW DFT in VASP 6.6.1 (a patched build, r10), at 0 K and without spin, in a neutral periodic cell, Ca₈Ti₇AlHO₂₄. It has a cutoff of 600 eV, mostly the GW potentials, a correction for Pulay stress, and 8 k-points, moved a quarter of a step off Γ. The learned potential PET-MAD relaxed all 4 distinct arrangements of the added and missing atoms. It then searched for distortions from 37 shaken starts, and PBEsol relaxed its lowest 3 minima and went on from the lowest. Each functional relaxed the atoms and the lattice itself, and went on downhill wherever a vibration at Γ was unstable, alone or with a strain, whose stiffness was taken from the learned potential. So only distortions with this cell's period were tried. Force constants are by central differences: along all 120 directions in PBEsol, and along the soft and polar ones (19 in r²SCAN+rVV10 and 21 in the LDA) in the others, with PBEsol's between the rest. Optical permittivities and Born charges are by perturbation theory, which VASP doesn't have for meta-GGAs. So each permittivity that is labelled r²SCAN+rVV10 has that functional's structure and forces, but PBEsol's optical part and Born charges on that structure. For fields of 1 MV/cm, the atoms are relaxed at fixed strain under the field's forces on their zero-field Born charges, with the symmetry that the field leaves. Gaps are on a finer mesh through Γ. A hybrid's is for the r²SCAN+rVV10 structure, as PBEsol's gap there plus the hybrid's change from it on a coarse mesh. The dielectric-dependent hybrid is PBE0 with its share of exact exchange set to 1 over PBEsol's mean optical permittivity there.", "definitions": "Permittivities are relative and at fixed strain, for one domain with classical ions at 0 K, and have no part from moving walls, hopping defects or carriers. a, b and c are the conventional axes of the ideal perovskite structure, as this cell deforms them. Where it shears them, values along a, b and c are along the three perpendicular directions that lie nearest to them. A mean is a third of the trace. A numerical range is for every force constant being 0.1 eV/Å² stiffer or softer, and a permittivity is given as over a value where a direction that carries a dipole is too flat to resolve. The permittivity between two fields is the change in electric displacement over the change in field, each applied to the relaxed cell. An axis's soft mode is the lowest transverse vibration that gives at least a tenth of the ions' permittivity along it, or else the one that gives most. Where several give about a tenth, a slight change in the forces can change which that is. A negative frequency is an imaginary one. A polar distortion is one that allows a polarisation which the ions on their ideal sites wouldn't, and may be only a dopant's off-centring. Shifts are from the nearest ideal sites, less the anions' mean shift. Their polarisation has no part from the electrons, and includes that of the atoms that move around a dopant or vacancy, which isn't ferroelectricity. Space groups hold within 0.012 Å, and coordinations are Hoppe's effective ones. A cell's framework is the bonds of the cations on Ti's sites, up to 1.3 times each one's mean length. The cell counts as its phase while it keeps most of the ideal framework's bonds, gains few others, and keeps roughly its shape, so it may be tilted, distorted, or rebuilt around a dopant.", "known_errors": ["Against measurements, where the first method is judged by marks that were set beforehand. In these checks alone, a cell with any polar distortion counts as having a 1/ε of 0, since none of the measured crystals is ferroelectric.", "1/ε of titanates and KTaO₃ at room temperature, in r²SCAN+rVV10, PBEsol and the LDA: 5 values are off by a mean 46%, 61% and 32%, or with signs −43%, −61% and −12% (mark 20%). That misses. Scored again afterwards, with each polar cell's own permittivity: 5 values are off by a mean 36%, 42% and 32%, or with signs −33%, −41% and −12%.", "1/ε of rutile, titanates and BaZrO₃ under 50 K, in r²SCAN+rVV10, PBEsol and the LDA: 6 values are off by a mean 32%, 49% and 31%, or with signs −27%, −49% and −2.7% (mark 20%). That misses.", "1/ε between undoped oxides or their axes, in r²SCAN+rVV10, PBEsol and the LDA: 20 changes are off by 23%, 24% and 26% of their mean size (mark 50%); the sign is right in 20, 20 and 20 of 20 (mark 80%). That passes. Scored again afterwards, with each polar cell's own permittivity: 20 changes are off by 24%, 26% and 26% of their mean size; the sign is right in 20, 19 and 20 of 20.", "1/ε with doping or alloying, in rutile, perovskites and MgO, where Al in rutile has only a sign, in r²SCAN+rVV10, PBEsol and the LDA: 7 changes are off by 132%, 122% and 136% of their mean size (mark 50%); the sign is right in 8, 5 and 7 of 10 (mark 80%). That misses. Scored again afterwards, with each polar cell's own permittivity: 7 changes are off by 62%, 72% and 63% of their mean size; the sign is right in 8, 6 and 7 of 10.", "Whether a crystal, alloy or strained film is ferroelectric when cold, in r²SCAN+rVV10, PBEsol and the LDA: it's right in 17, 15 and 17 of 19 (mark 80%). That passes.", "SrTiO₃'s permittivity between ±1 MV/cm at room temperature, from a fit that is probably extrapolated, and which of two directions in rutile a field lowers more, in r²SCAN+rVV10, PBEsol and the LDA: 1 value is off by 39%, 54% and 17%, or with signs 39%, 54% and 17% (mark 30%); the sign is right in 1, 1 and 1 of 1 (mark 100%). That misses.", "Undoped oxides' soft modes at room temperature, in r²SCAN+rVV10, PBEsol and the LDA: 11 values are off by a mean 17%, 27% and 15%, or with signs −14%, −27% and −9% (mark 15%). That misses.", "Undoped oxides' lattice constants at room temperature, in r²SCAN+rVV10, PBEsol and the LDA: 12 values are off by a mean 0.2%, 0.3% and 1.2%, or with signs −0.2%, −0.3% and −1.2% (mark 0.5%). That passes.", "Undoped oxides' optical permittivity, which for the first method is PBEsol's on its structure, in r²SCAN+rVV10, PBEsol and the LDA: 7 values are off by a mean 15%, 16% and 15%, or with signs 15%, 16% and 15% (mark 10%). That misses.", "Undoped oxides' gaps, mostly optical ones, in HSE06, the dielectric-dependent hybrid, r²SCAN+rVV10, PBEsol and the LDA: 18 values are off by a mean 8%, 6%, 29%, 42% and 40%, or with signs −2.6%, 3.0%, −29%, −42% and −40% (mark 10%); 11 changes are off by 38%, 20%, 38%, 48% and 43% of their mean size (mark 50%); the sign is right in 10, 11, 10, 9 and 10 of 11 (mark 80%). That passes.", "Undoped CaTiO₃'s permittivity in r²SCAN+rVV10 is about 290 to 590 along its axes, against a measured 170 at room temperature (quoted by Železný and others).", "A ferroelectric cell's permittivity is that of one frozen domain. So a dopant or strain that makes it more polar can lower it here, and yet raise it at room temperature, by bringing the Curie point nearer. No such permittivity has a check against measurements.", "A finer k-mesh moved a soft mode's force constant by up to 0.1 eV/Å² in rutile, anatase and SrTiO₃, which is about 3% of a permittivity of 100, and 30% of one of 1,000. Equivalent axes can differ by as much. Four cases were repeated whole on finer meshes, which moved their gaps by under 1%.", "In the first 63 repeats in Quantum ESPRESSO, with other potentials, PBEsol's 1/ε differed by a median 3%. Soft crystals differed more: KTaO₃'s permittivity was about 330 here and 2,500 there, and BaO's 109 and 75.", "A doped cell is one arrangement, and not an average over them. So the arrangement, and the cell's shape, can decide the sign of a change, and of a trend with the share.", "The learned potential slightly favours polar forms. Of the first 135 cells that were searched again from another seed, two ended lower, by 1 and 4 meV per formula unit. "], "doubts": ["Some of these results are doubtful; see the notes after them."], "static_permittivity_along_a_b_c": {"r²SCAN+rVV10": [165, 154, 92.5], "PBEsol": [207, 208, 97.0], "LDA": [113, 100, 73.5]}, "mean_static_permittivity": {"r²SCAN+rVV10": 137, "PBEsol": 171, "LDA": 95.4}, "principal_static_permittivities": {"r²SCAN+rVV10": [92.5, 154, 165], "PBEsol": [96.7, 189, 226], "LDA": [73.4, 99.9, 113]}, "optical_permittivity_along_a_b_c": {"PBEsol on the r²SCAN+rVV10 structure": [5.74, 5.83, 5.79], "PBEsol": [5.73, 5.81, 5.76], "LDA": [5.78, 5.86, 5.81]}, "along b (the most polarisable axis in PBEsol)": {"static_permittivity's_numerical_range": {"r²SCAN+rVV10": [142, 168], "PBEsol": [184, 241], "LDA": [95.8, 105]}, "permittivity_between_fields_of_±1_MV_per_cm": {"r²SCAN+rVV10": 112, "PBEsol": 122, "LDA": 88.9}, "polarisation_gained_in_each_field_uC_per_cm2": {"r²SCAN+rVV10": [9.11, 10.57], "PBEsol": [9.47, 11.98], "LDA": [7.42, 8.15]}, "energy_stored_in_each_field_J_per_cm3": {"r²SCAN+rVV10": [3.89, 4.84], "PBEsol": [3.86, 5.43], "LDA": [3.43, 3.92]}}, "soft_mode_along_a_b_c_per_cm": {"r²SCAN+rVV10": [77, 77, 95], "PBEsol": [60, 60, 117], "LDA": [97, 97, 136]}, "its_share_of_the_ions'_permittivity": {"r²SCAN+rVV10": [0.21, 0.36, 0.09], "PBEsol": [0.27, 0.47, 0.18], "LDA": [0.15, 0.13, 0.12]}, "the_cell's_lowest_and_highest_optical_vibration_per_cm": {"PBEsol": [60, 3263]}, "gap_eV": {"r²SCAN+rVV10": 2.77, "PBEsol": 2.42, "LDA": 2.45, "HSE06": 3.95, "dielectric-dependent hybrid": 3.98}, "dielectric-dependent_hybrid's_share_of_exact_exchange": 0.173, "space_group": {"r²SCAN+rVV10": "P1, with a polar distortion", "PBEsol": "P1, with a polar distortion", "LDA": "P1, with a polar distortion"}, "a_b_c_A": {"r²SCAN+rVV10": [3.814, 3.805, 3.798], "PBEsol": [3.809, 3.803, 3.794], "LDA": [3.769, 3.767, 3.757]}, "angles_deg": {"r²SCAN+rVV10": [88.9, 89.9, 90.0], "PBEsol": [88.7, 89.9, 90.0], "LDA": [88.6, 89.9, 90.0]}, "volume_per_formula_unit_A3": {"r²SCAN+rVV10": 55.1, "PBEsol": 54.96, "LDA": 53.32}, "mean_polar_shift_of_Ti_along_a_b_c_A": {"r²SCAN+rVV10": [0.044, 0.015, 0.008], "PBEsol": [0.05, 0.018, 0.009], "LDA": [0.038, 0.014, 0.011]}, "polarisation_of_the_ions'_shifts_by_formal_charges_uC_per_cm2": {"r²SCAN+rVV10": 5.3, "PBEsol": 6.3, "LDA": 4.9}, "mean_angle_at_the_anions_that_join_octahedra_deg": {"r²SCAN+rVV10": 154.3, "PBEsol": 153.7, "LDA": 153.0}, "what_explains_them_in_r²SCAN+rVV10": {"by_element": {"Ca": {"mean_bond_A": 2.46, "shortest_bond_A": 2.298, "coordination": 7.7, "largest_shift_A": 0.36, "mean_PBEsol_born_charge_along_a_b_c_e": [2.44, 2.44, 2.46]}, "Ti": {"mean_bond_A": 1.949, "shortest_bond_A": 1.813, "coordination": 5.9, "largest_shift_A": 0.21, "mean_PBEsol_born_charge_along_a_b_c_e": [6.52, 6.62, 6.52]}, "Al": {"mean_bond_A": 1.916, "shortest_bond_A": 1.857, "coordination": 5.9, "largest_shift_A": 0.08, "mean_PBEsol_born_charge_along_a_b_c_e": [3.49, 3.98, 3.95]}, "O": {"largest_shift_A": 0.51, "mean_PBEsol_born_charge_along_a_b_c_e": [-2.89, -2.92, -2.92]}, "H": {"mean_bond_A": 0.974, "shortest_bond_A": 0.974, "coordination": 1.0, "largest_shift_A": 0.51, "mean_PBEsol_born_charge_along_a_b_c_e": [0.8, 0.35, 0.86]}}, "framework's_bonds": {"ideal": 48, "lost": 0, "new": 0}, "valence_edge": {"over_the_mean_potential_at_the_oxygen_cores_eV": 122.0, "elements'_shares": {"O": 0.94}}, "conduction_edge": {"over_the_mean_potential_at_the_oxygen_cores_eV": 124.77, "elements'_shares": {"Ti": 0.95}}}, "changes": {"from": "perovskite CaTiO₃, stress-free", "1000 over the mean static permittivity": {"r²SCAN+rVV10": 5.3, "PBEsol": 5.7, "LDA": 5.3, "methods_agree_on_the_sign": "yes", "note": "In PBEsol this change is only an estimate, since a direction in the cell that it's compared with is too flat to resolve. With a force constant of 0.02 eV/Å² there, 1000 over that cell's permittivity is 0.2, but it could be from 0 to 0.9."}, "the permittivity between fields of ±1 MV/cm along the most polarisable axis": {"r²SCAN+rVV10": -79.0, "PBEsol": -86.0, "LDA": -60.1, "methods_agree_on_the_sign": "yes"}, "the gap, in eV": {"r²SCAN+rVV10": -0.07, "PBEsol": -0.01, "LDA": 0.03, "HSE06": -0.02, "dielectric-dependent hybrid": 0.12, "methods_agree_on_the_sign": "no"}}, "r²SCAN+rVV10_structure": {"cell_A": [[7.627, 0.002, 0.005], [0.002, 7.611, 0.074], [0.005, 0.074, 7.595]], "fractional_positions": {"Ca": "0.0061 0.0265 0.0165; 0.0089 0.0161 0.5270; 0.0050 0.5149 0.0240; 0.0046 0.5323 0.5149; 0.4973 0.9738 0.9827; 0.4961 0.9737 0.4610; 0.4955 0.4853 0.9690; 0.4941 0.4814 0.4852", "Ti": "0.2543 0.2515 0.2504; 0.2492 0.7487 0.2456; 0.2504 0.7533 0.7480; 0.7504 0.2488 0.2593; 0.7735 0.2615 0.7549; 0.7507 0.7484 0.2445; 0.7525 0.7578 0.7470", "Al": "0.2400 0.2542 0.7525", "O": "0.2100 0.2866 0.9975; 0.9963 0.2024 0.2813; 0.2898 0.0000 0.2110; 0.2936 0.2133 0.5040; 0.0039 0.2835 0.7000; 0.2083 0.0034 0.7853; 0.2920 0.7133 0.9995; 0.9994 0.7785 0.1989; 0.2073 0.5005 0.2868; 0.2102 0.7880 0.4967; 0.9982 0.7060 0.7793; 0.2855 0.4999 0.7140; 0.7880 0.2931 0.9976; 0.4992 0.3002 0.2186; 0.7066 0.0011 0.2082; 0.6976 0.2084 0.5048; 0.4903 0.2198 0.7917; 0.7906 0.0036 0.7914; 0.7070 0.7094 0.9990; 0.4995 0.7190 0.2939; 0.7909 0.4994 0.2920; 0.7915 0.7929 0.4979; 0.5006 0.7990 0.7173; 0.7102 0.5002 0.7074", "H": "0.5045 0.2002 0.6662"}}, "notes_on_the_results": {"doubts": ["In r²SCAN+rVV10, PBEsol and the LDA the cell is polar, so its permittivity may be a frozen ferroelectric's, and far from that at room temperature."]}, "run_times": ["a search with the learned potential PET-MAD (41 atoms): 323 s on 16 vCPUs (AMD EPYC).", "PBEsol relaxation in VASP, 4 runs (41 atoms): 260 to 606 s each on 32 vCPUs (AMD EPYC, Intel Xeon).", "PBEsol forces on displaced atoms in VASP, 15 runs (41 atoms): 1,084 to 2,003 s each on 32 vCPUs (AMD EPYC).", "r²SCAN+rVV10 relaxation in VASP, 2 runs (41 atoms): 565 to 1,502 s each on 32 vCPUs (AMD EPYC, Intel Xeon).", "PBEsol permittivity and Born charges by perturbation theory in VASP, 2 runs (41 atoms): 1,125 to 1,716 s each on 32 vCPUs (AMD EPYC, Intel Xeon).", "r²SCAN+rVV10 forces on displaced atoms in VASP, 8 runs (41 atoms): 635 to 1,431 s each on 32 vCPUs (AMD EPYC, Intel Xeon).", "r²SCAN+rVV10 relaxation under constant forces in VASP, 4 runs (41 atoms): 1,117 to 1,627 s each on 32 vCPUs (AMD EPYC, Intel Xeon).", "r²SCAN+rVV10 levels on a fine mesh in VASP (41 atoms): 763 s on 32 vCPUs (AMD EPYC).", "PBEsol relaxation under constant forces in VASP, 2 runs (41 atoms): 579 to 688 s each on 32 vCPUs (AMD EPYC).", "PBEsol levels on a fine mesh in VASP, 2 runs (41 atoms): 371 to 609 s each on 32 vCPUs (AMD EPYC, Intel Xeon).", "LDA relaxation in VASP (41 atoms): 393 s on 32 vCPUs (Intel Xeon).", "LDA forces on displaced atoms in VASP, 5 runs (41 atoms): 141 to 1,208 s each on 32 vCPUs (AMD EPYC, Intel Xeon).", "LDA permittivity and Born charges by perturbation theory in VASP (41 atoms): 1,386 s on 32 vCPUs (Intel Xeon).", "LDA relaxation under constant forces in VASP, 2 runs (41 atoms): 283 to 482 s each on 32 vCPUs (AMD EPYC, Intel Xeon).", "LDA levels on a fine mesh in VASP (41 atoms): 335 s on 32 vCPUs (Intel Xeon).", "HSE06 single point in VASP (41 atoms): 1,904 s on 32 vCPUs (AMD EPYC).", "dielectric-dependent hybrid single point in VASP (41 atoms): 796 s on 32 vCPUs (Intel Xeon)."]}